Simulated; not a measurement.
{"reaction": "ZrCl4(py) → ZrCl4 + pyridine", "what": "Loss of py from tetrachloro(pyridine)zirconium as a neutral molecule, in the gas", "ligands": {"py": "pyridine"}, "about": "Each species is calculated as one uncharged molecule in vacuum, in its lowest form found, whatever its form in a real solid, liquid or vapour. Molecules are chosen to fill series, and some have never been made.", "series": ["Loss of py from MCl4(py) as a neutral molecule, in the gas", "Loss of L from ZrCl4L as a neutral molecule, in the gas", "Loss of py from Zr(py)Z4 as a neutral molecule, in the gas"], "method": {"program": "The DFT code, in Gaussian basis sets, with all electrons and scalar relativity (X2C).", "structures": "Shapes, conformers and spins were searched with the learned potential OrbMol-v2. The lowest few of each spin were then relaxed in PBE0-D3(BJ), which also gave the harmonic vibrations. That used x2c-TZVPPall on C and H, and the energies' basis on other atoms.", "energies": "Single points on those structures, each with a search for lower electronic states, in x2c-TZVPPall (quadruple zeta from K on) with added diffuse functions, and with no counterpoise correction. Open shells are unrestricted, and so is a singlet where that lowers it. Each species has the spin that is lowest in ωB97M-V, which is the main method. ωB97M(2) is a double hybrid.", "CCSD(T)": "On restricted Hartree–Fock orbitals, in x2c-TZVPPall, plus MP2's change on going to x2c-QZVPPall with added diffuse functions. Hf to Hg instead have cc-pwCVTZ-PP and cc-pwCVQZ-PP, with core potentials. The valence is correlated, with any shells just under it, and the rest is frozen. It isn't extrapolated to a complete basis.", "thermal_terms": "An ideal gas at 1 bar, of rigid rotors with PBE0-D3(BJ)'s unscaled harmonic vibrations. The entropy of modes under about 100 cm⁻¹ is damped by Grimme's formula. Only one conformer counts, so entropies and free energies of floppy molecules are rough. All the methods share these terms, and the spin–orbit shift.", "charges_and_bond_orders": "Intrinsic charges and spin populations come from the DFT code's own form of intrinsic atomic orbitals, and bond orders are Wiberg–Mayer indices in similar orbitals.", "spin_orbit_coupling": "Its shift is that of self-consistent two-component PBE0, in a triple-zeta basis with spin–orbit core potentials on heavy atoms. A light degenerate radical has its first-order lowering instead, and a free F, Cl or Br atom has its hydride's shift plus that lowering (an atom's from the DFT code's built-in PBE atom)."}, "check_against_measurements": "This reaction counts as unchecked, as the check had too few cases like it. On 25 measured binding enthalpies of neutral ligands (mostly CO on transition metals, and amines and ethers on group 13), ωB97M-V is off by a mean of 13 kJ/mol (12%), and misses the marks that were set beforehand.", "check_of_the_search": "Of 139 random reactions that were searched again, with 2.5 times the effort and other random starts, 0 of 263 species and 2 of 32 saddles came out over 4 kJ/mol lower. The largest fall in a barrier was 41 kJ/mol (13%). The reaction enthalpies moved by a mean of 0.1 kJ/mol (0.04%). That leaves out 1 whose repeat hadn't ended.", "products_less_reactants": {"enthalpy_at_298_K_kJ_per_mol": {"ωB97M-V": 95.2, "PBE0-D3(BJ)": 91.5, "r²SCAN-D4": 89.2, "ωB97M(2)": 97.7, "CCSD(T)": 97.6}, "agreement": "The 5 values agree on its sign. They span 8 kJ/mol, or 9% of ωB97M-V's.", "its_parts_kJ_per_mol": {"ωB97M-V electronic energy": 102.3, "spin–orbit shift": 0.0, "PBE0-D3(BJ) zero-point energy": -5.5, "heating to 298 K": -1.5}, "PBE0-D3(BJ)_entropy_at_298_K_J_per_mol_K": 152, "ωB97M-V_Gibbs_energy_at_1_bar_kJ_per_mol": {"298 K": 50, "500 K": 17, "700 K": -15}, "D3(BJ)_dispersion's_part_of_PBE0's_value_kJ_per_mol": 20.1}, "the_broken_bond_in_PBE0-D3(BJ)": {"ligand": "py", "distances_Å": {"Zr–N": 2.453}, "bond_order": 0.3, "relaxed_force_constant_N_per_m": 77, "ligand's_intrinsic_charge_e": 0.18, "ligand's_Bader_charge_e": 0.07, "electronic_energy_to_part_the_unrelaxed_fragments_kJ_per_mol": 134, "their_relaxation_afterwards_kJ_per_mol": {"the rest": -34, "the ligand": -1}}, "ceilings_on_the_rate": {"method": "A rough ceiling, as no path was searched: the equilibrium constant, times the rate at which the two products would rejoin if every collision of hard spheres 5 Å across did so, and at most kT/h. A barrier to rejoining, a change of spin or the need to line up makes the real rate lower, perhaps by powers of ten. It's the forward rate alone, in the high-pressure limit, so a small molecule at a reactor's pressure can be far slower, and a surface far faster. The rates aren't checked against measurements, and an error of 10 kJ/mol changes one 8-fold at 300 °C. The methods share their entropies, whose error can be tenfold too, and isn't in the spread.", "200 °C": {"log10_of_the_rate_per_s": {"ωB97M-V": 7.3, "PBE0-D3(BJ)": 7.7, "r²SCAN-D4": 8.0, "ωB97M(2)": 7.0, "CCSD(T)": 7.0}, "spread_across_methods_in_powers_of_ten": 0.9, "in_ωB97M-V": {"set_by": "the products' parting", "ΔH_kJ_per_mol": 93, "log10_of_the_prefactor_of_exp(−ΔH/RT)_per_s": 17.5}}, "300 °C": {"log10_of_the_rate_per_s": {"ωB97M-V": 9.1, "PBE0-D3(BJ)": 9.5, "r²SCAN-D4": 9.7, "ωB97M(2)": 8.9, "CCSD(T)": 8.9}, "spread_across_methods_in_powers_of_ten": 0.8, "in_ωB97M-V": {"set_by": "the products' parting", "ΔH_kJ_per_mol": 91, "log10_of_the_prefactor_of_exp(−ΔH/RT)_per_s": 17.4}}, "400 °C": {"log10_of_the_rate_per_s": {"ωB97M-V": 10.4, "PBE0-D3(BJ)": 10.7, "r²SCAN-D4": 10.9, "ωB97M(2)": 10.2, "CCSD(T)": 10.2}, "spread_across_methods_in_powers_of_ten": 0.7, "in_ωB97M-V": {"set_by": "the products' parting", "ΔH_kJ_per_mol": 89, "log10_of_the_prefactor_of_exp(−ΔH/RT)_per_s": 17.4}}}, "species": [{"species": "ZrCl4(py)", "name": "tetrachloro(pyridine)zirconium", "formula": "C5H5Cl4NZr", "spin": "singlet", "starts_relaxed": {"by the learned potential": 40, "by DFT, until clearly higher": 3}, "in_PBE0-D3(BJ)": {"bonds_to_the_centre": [{"ligand": "Cl", "count": 3, "distances_Å": {"Zr–Cl": 2.345}, "bond_order": 1.01, "relaxed_force_constant_N_per_m": 219, "ligand's_intrinsic_charge_e": -0.34}, {"ligand": "Cl", "count": 1, "distances_Å": {"Zr–Cl": 2.358}, "bond_order": 0.95, "relaxed_force_constant_N_per_m": 202, "ligand's_intrinsic_charge_e": -0.37}, {"ligand": "py", "count": 1, "distances_Å": {"Zr–N": 2.453}, "bond_order": 0.3, "relaxed_force_constant_N_per_m": 77, "ligand's_intrinsic_charge_e": 0.18}], "angles_degrees": {"Cl–Zr–Cl": [96, 97, 117, 119], "Cl–Zr–N": [82, 85, 179]}, "centre's_charge_e": {"intrinsic": 1.28, "Bader": 2.42}, "dipole_moment_D": 7.77, "highest_filled_level_eV": -8.52, "orbital_gap_eV": 6.0, "zero_point_energy_kJ_per_mol": 252.7, "entropy_at_298_K_J_per_mol_K": 493, "strongest_harmonic_infrared_bands_[cm⁻¹,km/mol]": [[384, 164], [400, 223], [715, 53], [1491, 38], [1678, 42]], "atoms_Å": "Zr 0.000 0.000 0.000; Cl -1.266 1.149 -1.605; Cl 1.244 -1.329 -1.488; Cl 1.083 1.870 0.927; Cl -1.833 -0.954 1.136; C 0.888 -1.936 2.660; C 1.713 -2.571 3.570; C 3.083 -2.424 3.448; C 3.577 -1.643 2.415; C 2.685 -1.045 1.549; N 1.360 -1.184 1.663; H -0.188 -2.026 2.720; H 1.277 -3.169 4.359; H 3.756 -2.907 4.145; H 4.639 -1.496 2.275; H 3.039 -0.429 0.732"}}, {"species": "ZrCl4", "name": "zirconium tetrachloride", "formula": "Cl4Zr", "spin": "singlet", "starts_relaxed": {"by the learned potential": 16, "by DFT, until clearly higher": 3}, "in_PBE0-D3(BJ)": {"bonds_to_the_centre": [{"ligand": "Cl", "count": 4, "distances_Å": {"Zr–Cl": 2.316}, "bond_order": 1.06, "relaxed_force_constant_N_per_m": 249, "ligand's_intrinsic_charge_e": -0.32}], "angles_degrees": {"Cl–Zr–Cl": [109, 110]}, "centre's_charge_e": {"intrinsic": 1.26, "Bader": 2.37}, "dipole_moment_D": 0.0, "highest_filled_level_eV": -9.71, "orbital_gap_eV": 7.02, "zero_point_energy_kJ_per_mol": 13.0, "entropy_at_298_K_J_per_mol_K": 363, "strongest_harmonic_infrared_bands_[cm⁻¹,km/mol]": [[105, 8], [427, 352]], "atoms_Å": "Zr 0.000 0.000 0.000; Cl 0.553 -2.246 0.125; Cl 0.096 0.698 -2.206; Cl 1.498 1.234 1.263; Cl -2.144 0.314 0.816"}}, {"species": "pyridine", "name": "pyridine", "formula": "C5H5N", "smiles": "c1ccncc1", "spin": "singlet"}], "run_times": ["search over shapes, conformers and spins, with the learned potential OrbMol-v2, 3 runs (5 to 16 atoms): 12 to 117 s each on 4 vCPUs (AMD EPYC).", "PBE0-D3(BJ) relaxations and vibrations, in the DFT code (16 atoms): 678 s on 8 vCPUs (AMD EPYC).", "single points in four functionals, with PBE0's charges and bond orders, in the DFT code (16 atoms): 256 s on 8 vCPUs (AMD EPYC).", "PBE0-D3(BJ) relaxations and vibrations, in the DFT code, 2 runs (5 to 11 atoms): 23 to 208 s each on 4 vCPUs (AMD EPYC).", "single points in four functionals, with PBE0's charges and bond orders, in the DFT code, 2 runs (5 to 11 atoms): 40 to 44 s each on 4 vCPUs (AMD EPYC).", "PBE0 single points without and with spin–orbit coupling, in the DFT code (16 atoms): 34 s on 8 vCPUs (AMD EPYC).", "CCSD(T) in a triple-zeta basis, and MP2 in a quadruple-zeta one, in the DFT code (16 atoms): 529 s on 32 vCPUs (AMD EPYC).", "PBE0 single points without and with spin–orbit coupling, in the DFT code, 2 runs (5 to 11 atoms): 5 to 7 s each on 4 vCPUs (AMD EPYC).", "CCSD(T) in a triple-zeta basis, and MP2 in a quadruple-zeta one, in the DFT code (5 atoms): 30 s on 8 vCPUs (AMD EPYC).", "CCSD(T) in a triple-zeta basis, and MP2 in a quadruple-zeta one, in the DFT code (11 atoms): 17 s on 16 vCPUs (AMD EPYC).", "PBE0-D3(BJ) single points of the two unrelaxed fragments, in the DFT code (5 atoms): 8 s on 8 vCPUs (AMD EPYC)."]}